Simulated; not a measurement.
{"formula": "TbNi3Ga2", "space_group": "P6/mmm", "property": "optical response and colour of a metal", "method": {"name": "r²SCAN", "program": "our DFT code", "known_error": "In our tests on 21 metals, its reflectance near 633 nm missed the measured one by 4 percentage points in the median, but by 19 to 28 in copper, TiN and AuAl₂, and in an earlier test by 38 in VN."}, "notes": ["The spectrum is that of independent particles, without local fields or spin–orbit coupling. The free electrons' damping isn't calculated, but taken as 0.1 eV. The transitions between bands are smeared by 0.1 eV, and their lifetimes, which would smooth peaks and dips, are left out.", "A reflectance is a flat surface's at normal incidence, and the colour is that of its mirror reflection in daylight. They and ε are means over polarisations. The film is free-standing and has that mean ε, and the sunlight is AM1.5G. The sphere is far smaller than the wavelength, and a value for a range is a mean over photon energy.", "The 4f electrons of Tb are held in the core, so every transition from or to them is missing.", "The lowest plasmon is taken as the first energy at which ε₁ rises through zero with an ε₂ under 2, or under 5 if that zero is sharp. The strongest peak of energy loss can lie far higher. Over 8 eV ε₁ often grazes zero, so the plasmon can be many eV wide, and another zero could have counted. Its energy hasn't been tested against measurement.", "The remaining notes are on the crystal's structure and ground state.", "Tb is calculated as trivalent, with its 4f electrons held in the core, so their moment and levels are left out. Its PAW file is pslibrary's, regenerated with an added f projector that was set by agreement with VASP."], "structure": {"cell": {"a": 8.852, "c": 3.89}, "sites": [["Tb", "1a", 0, 0, 0], ["Tb", "2d", "1/3", "2/3", 0.5], ["Ni", "3f", 0.5, 0, 0], ["Ni", "6l", 0.1796, 0.3592, 0], ["Ga", "6k", 0.3159, 0, 0.5]], "relaxed_in": "r²SCAN", "starting_structure": "a calculated one from the Materials Project"}, "values": {"unscreened_plasma_energy_of_free_electrons_eV": 4.07, "least_unscreened_plasma_energy_over_polarisations_eV": 2.17, "polarisation_of_plasmon_and_onset": "along c", "lowest_plasmon_eV": 14.95, "interband_onset_eV": null, "reflectance_percent": {"450 nm": 46, "550 nm": 60, "633 nm": 64, "650 nm": 63}, "permittivity_at_633_nm": {"ε1": -7.7, "ε2": 23}, "interband_ε2": {"0.5 eV": 76, "0.75 eV": 49, "1 eV": 33, "1.25 eV": 27, "1.5 eV": 24, "2 eV": 21, "3 eV": 11, "5 eV": 7.4}, "plasmonic_quality_−ε1/ε2_at_633_nm": 0.34, "colour_CIELAB": {"L*": 81, "a*": 2, "b*": 13, "C*": 13}, "sunlight_absorbed_by_an_opaque_piece_percent": 39, "daylight_through_a_10_nm_film_percent": 30, "width_of_hyperbolic_range_eV": 0.0, "absorption_of_a_small_sphere_in_water_um2_per_um3": {"400 to 700 nm": 19, "700 to 1350 nm": 4.5}, "mean_interband_ε2_from_800_to_2500_nm": 37}, "ground_state": {"method": "r²SCAN", "program": "our DFT code", "energy_above_hull_meV_per_atom": 11, "magnetic_order_without_4f_moments": "none"}, "notes_on_the_results": {"notes": ["The free electrons' plasma energy is 4.07 eV (2.2 across c and 6.3 along c). The plasmon is given for light polarised along c, where the crystal conducts best. With the transitions between bands, the lowest plasmon lies at 14.95 eV, where that polarisation's ε₁ rises through zero and ε₂, with the free electrons' part, is 0.71.", "Up to 8 eV, the mean ε₂ of the transitions between bands has a local peak of 13 at 3.6 eV. For light polarised along c, the ε₂ of the transitions between bands is already over 1 at 0.3 eV, the lowest energy that is looked at, so no onset is given. A clear window, in which it stays under 1 just above the plasmon, is looked for only where the plasmon lies under 5 eV.", "At 633 nm, by axis, ε is −3.5 + 25i across c and −16 + 17i along c. Depending on the polarisation, it reflects 60% across c and 73% along c, a contrast of 13 points.", "The absorption of a small sphere of it in water has no strong, clear peak between 0.5 and 5 eV, but rises to 69 μm² per μm³ by 5 eV. The sphere's plasmon needs ε₁ near −3.5 and a small ε₂.", "From 2.50 eV to 3.66 eV, ε₁ is negative for one polarisation and positive for another, and that is the widest of several such stretches. But to count as hyperbolic it has to be larger in size than ε₂ in both, and no such range is 0.05 eV wide. Within that stretch it comes nearest at 3.54 eV, where ε is 3.4 + 14i across c and −2.5 + 10i along c.", "The remaining notes are on the crystal's structure and ground state.", "The crystal lies 11 meV per atom above another structure of this formula, one from the Materials Project in space group P-62m."]}, "run_times": {"this_property": ["Our DFT code, r²SCAN single point with independent-particle optics (18 atoms, 275 k-points, 281 bands, k·p interpolation between the k-points): 5.2 min on 4 vCPUs (AMD EPYC)."]}}